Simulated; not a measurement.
{"formula": "Ca3Fe2Si3O12", "space_group": "Ia-3d", "property": "relaxed structure and ground state", "method": {"name": "BLYP", "program": "dft", "in_general": "The crystal is relaxed with density functional theory in a plane-wave PAW code, using BLYP, a GGA functional, with spin. DFT starts from a learned potential's guess (PET-MAD or PET-OMat) where that lies near the starting structure, and from the starting structure too where the guess goes far. A few collinear magnetic orders are tried wherever a moment survives, and the relaxation keeps the starting symmetry unless such an order lowers it. All this is at 0 K, for perfectly ordered crystals, without zero-point energy, spin–orbit coupling, a Hubbard U or long-range dispersion forces."}, "values": {"volume_Å3_per_atom": 11.61, "density_g_per_cm3": 3.63, "formation_energy_eV_per_atom": -2.65, "band_gap_eV": 0.91, "least_direct_gap_eV": 0.93, "magnetic_order": "antiferromagnetic", "net_spin_moment_μB_per_formula_unit": 0.0, "largest_atomic_spin_moment_μB": 3.84}, "structure": {"cell": {"a": 12.292}, "sites": [["Ca", "24c", 0.125, 0, 0.25], ["Fe", "16a", 0, 0, 0], ["Si", "24d", 0.375, 0, 0.25], ["O", "96h", 0.0396, 0.0483, 0.6565]], "relaxed_in": "BLYP", "starting_structure": "a measured one from the Crystallography Open Database", "before_relaxation": {"space_group": "Ia-3d", "cell": {"a": 12.064}, "sites": [["Ca", "24c", 0.125, 0, 0.25], ["Fe", "16a", 0, 0, 0], ["Si", "24d", 0.375, 0, 0.25], ["O", "96h", 0.0393, 0.0486, 0.6554]]}}, "measured": ["Measured at an unlisted temperature: a = 12.064 Å (Pilati et al., Acta Crystallographica B, 1996; COD 2101484). The relaxed volume is 5.8% larger. In the measured cell, the relaxed fractional coordinates put every atom within 0.02 Å of its measured place."], "notes_on_the_results": {"notes": ["Relaxed Ca₃Fe₂Si₃O₁₂: space group Ia-3d, 80 atoms in the primitive cell, 11.61 Å³ per atom, 3.63 g/cm³", "Neighbours: Ca has 8 O (4 at 2.40 and 4 at 2.56 Å). Fe has 6 O at 2.07 Å [FeO₆ octahedron]. Si has 4 O at 1.67 Å [SiO₄ tetrahedron, angles 102 to 113°]. O has 1 Si at 1.67 Å, 1 Fe at 2.07 Å (Si–O–Fe 133°) and 2 Ca at 2.40 and 2.56 Å. The shortest Ca–Si distance is 3.07 Å, Ca–Fe 3.44 Å, Fe–Si 3.44 Å, Ca–Ca 3.76 Å and Si–Si 3.76 Å.", "Formation energy: −2.650 eV per atom, from fcc Ca (space group Fm-3m), ferromagnetic bcc Fe (space group Im-3m), Si (space group Fd-3m) and O₂ molecules.", "Magnetism: antiferromagnetic, with no net moment. Spins are opposed in half of the Fe–Fe pairs at 5.32 Å and in all at 6.15 Å. The spins form (111) layers 1.8 Å apart, two up and two down. The moments within atomic spheres, whose radii are about 0.4 of each atom's shortest bond and so grow with it, are Fe ±3.84, O ±0.09 μB.", "This is the lowest state found from 16 collinear starts. On the structure relaxed from parallel spins, rougher runs with fewer k-points give the states these energies in meV per Fe, by the share of Fe–Fe pairs that are opposed: this order (half at 5.32 Å and all at 6.15 Å), −26; half at 5.32 Å and 2/3 at 6.15 Å, −21; 5/8 at 5.32 Å and half at 6.15 Å, −20; half at 5.32 Å and 7/12 at 6.15 Å, −19.3; all at 5.32 Å and none at 6.15 Å, −18.9; parallel, 0. With the full k-points, and relaxed only where that promised a gain, this state lies 26 meV per Fe below parallel spins. This order promised next to none, so its structure is the one to which the parallel start relaxed. The list leaves out further states, from −18.3 up.", "Band gap (BLYP): 0.91 eV, indirect. The least direct gap is 0.93 eV. That is in the zone of the magnetic cell, which is twice as large as the crystal's primitive cell and folds its bands."]}, "run_times": {"this_calculation": ["The learned potential PET-OMat, first guess at the structure, which DFT may not use (80 atoms): 8 s on 4 vCPUs (Intel Xeon).", "BLYP single point, 21 runs (spin-polarised): from 11 s (80 atoms, 3×3×3 k-mesh) to 77 s (80 atoms, 4×4×4 k-mesh) on 16 vCPUs, summing to 12 min.", "BLYP single point (80 atoms, 3×3×3 k-mesh, light settings): 19 s on 4 vCPUs (AMD EPYC).", "BLYP relaxation (80 atoms, 3×3×3 k-mesh, spin-polarised, 6 steps): 27 s on 16 vCPUs (Intel Xeon).", "BLYP single point with band energies, 2 runs (160 atoms, 32 k-points, spin-polarised): 2.9 min (bands at 4 k-points) and 4.2 min (bands at 16 k-points) on 16 vCPUs (AMD EPYC).", "Together these used 5.2 vCPU-hours."]}}